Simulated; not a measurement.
{"material": "amorphous SiO₂/largely crystalline HfO₂ with an oxide layer of 50% Be and 50% Ti", "family": "dipole layers between amorphous silica and largely crystalline hafnia", "design": {"dopant": "Ti", "codopant": "Be", "share": 50}, "added_cations_1e14_per_cm2": {"Be": 3.63, "Ti": 3.63}, "method": "Learned potentials made this structure. NEP89 quenched the two films, and PET-MAD relaxed them, and then, with every mass set to 25 u, melted the middle of the stack at 5000 K, held it at 3200 K for 4.5 ps, cooled it to 1400 K in 9 ps and then to 100 K, and relaxed it. r²SCAN at 500 eV (PAW, Γ point, dipole correction) then relaxed it for up to 12 steps, towards 0.12 eV/Å. Atoms tagged 0 stayed where the potentials put them, and those tagged 2 moved as one body. The undoped stacks' and crystalline oxides' values were calculated beforehand in the DFT code, with the same PAW files. A threshold shift is the vacuum step of a blank, which is the same stack with a layer of HfO₂, less this stack's.", "check_against_measurements": "This method missed its check: for six elements, differences between mean shifts were 0.32 V off, where 0.25 was allowed and predicting no change gives 0.44. That supports a large change's direction, and not its size. The other quantities are unchecked. No measured shift was compared for Be. Measured with Ti alone, in other stacks: about +0.25 V for 1 nm of its oxide (Maeng et al., Applied Physics Letters 96, 082905, 2010).", "limits": "There is no silicon channel, gate metal or fixed charge, and the layer was put at the interface by hand. The potentials have no explicit long-range electrostatics. PET-MAD's energies favour large dipoles more than r²SCAN's do, so it probably exaggerates differences between layers. The slab's free faces can set its gap. The melt's height is fixed by an assumed volume for each oxide, which the added thickness mostly repeats.", "note": "This is one small glass. Its step scatters from glass to glass by 0.6 to 1.2 V, depending on the layer, so only the mean of many is a prediction. A state's shares are as the DFT code divides it among the atoms, and another division would give other shares.", "zero_of_the_shifts": "The blank only adds HfO₂ to HfO₂, which should shift nothing, yet its vacuum step lies 0.26 ± 0.05 V from that of the stack with no layer, for an unknown cause. So the zero of these shifts is unsure by about that much, and those from the blank were mostly more negative than the measured ones.", "threshold_shift_of_all_cells_V": {"mean": 0.081, "standard_error": 0.068, "cells": 128, "mean_from_the_stack_with_no_layer": 0.345}, "r2SCAN": {"vacuum_step_hafnia_less_silica_eV": -1.749, "slab_gap_eV": 3.382, "highest_filled_state_shares": {"Si": 0.01, "O": 0.95, "Hf": 0.04, "Be": 0.0, "Ti": 0.01}, "lowest_empty_state_shares": {"Si": 0.0, "O": 0.19, "Hf": 0.03, "Be": 0.0, "Ti": 0.77}, "threshold_shift_V": 0.788, "largest_force_left_eV_per_angstrom": 0.055, "dopants": {"Be": {"effective_coordination_number": 3.22, "oxygen_bond_angstrom": 1.586, "share_of_its_oxygens_on_Si": 0.6, "share_of_its_oxygens_on_Hf": 0.6}, "Ti": {"effective_coordination_number": 4.67, "oxygen_bond_angstrom": 1.881, "share_of_its_oxygens_on_Si": 0.12, "share_of_its_oxygens_on_Hf": 0.94}}, "Si_O_Si_bridges": 43, "oxygens_on_one_Si": 10, "O_O_bonds": 0}, "structure_from_the_learned_potentials": {"cell_angstrom": [10.5, 10.5, 28.0], "elements": "Si O Si O O Si Si O Si O O O O Si O Si O O O O Si O Si O O Si Si Si O O O O Si O O Si O O O Si O O O Si O Si O O O O O O O Si Si O O O O O O O Si Si Si O Si O O Si O O Hf Hf Hf Hf Hf O O O Hf Hf O Hf Hf O O O O O O Hf O O O O O O Hf Hf O Hf O O O O O O Hf O O O Hf O Hf O Hf Hf O O O O O Hf O Hf O O O O O Hf Hf O Hf Hf O O O O O O O O O Be O O Ti O Ti O O Be O Ti O Be O Be Ti O O O", "tags": "11110010100100000000010111100001010100101010001010110011000111111111001122212222211122112112121211111212111212122212112122121212122112212111212211111111111111111111", "positions_angstrom": [[7.0, 4.743, 8.956], [5.187, 2.107, 11.78], [2.283, 2.396, 13.303], [0.396, 7.635, 12.323], [0.617, 8.298, 5.606], [5.634, 7.336, 8.286], [4.716, 3.167, 10.611], [6.863, 6.361, 8.736], [9.849, 8.448, 11.39], [8.092, 10.269, 7.682], [0.619, 5.64, 5.742], [4.835, 8.03, 9.502], [3.835, 1.949, 5.116], [0.667, 4.243, 6.572], [4.625, 6.351, 7.46], [8.202, 0.136, 6.088], [4.425, 3.103, 7.357], [7.179, 9.641, 5.276], [0.771, 4.534, 8.17], [8.822, 2.155, 8.316], [4.677, 1.736, 8.195], [5.777, 3.949, 9.661], [8.435, 2.931, 6.949], [2.562, 9.62, 9.472], [3.883, 4.371, 11.32], [2.386, 4.883, 11.66], [4.296, 0.759, 12.146], [1.352, 7.004, 6.202], [7.817, 1.752, 5.965], [5.42, 7.312, 5.114], [9.778, 3.491, 6.249], [0.106, 8.657, 9.969], [3.579, 0.453, 5.758], [9.549, 2.169, 11.884], [2.006, 3.444, 6.139], [3.737, 8.895, 10.352], [9.753, 10.49, 5.607], [1.272, 7.04, 7.835], [2.046, 5.98, 12.857], [5.799, 8.831, 5.68], [4.563, 10.127, 11.043], [2.869, 7.014, 5.653], [4.646, 0.135, 13.64], [7.788, 0.97, 8.73], [6.238, 1.427, 8.519], [0.658, 9.84, 6.104], [8.041, 4.721, 10.219], [2.009, 0.063, 5.549], [9.958, 6.222, 9.513], [0.725, 9.852, 7.712], [8.144, 0.617, 10.242], [9.531, 9.924, 11.977], [3.978, 0.544, 7.336], [3.627, 3.347, 5.961], [9.041, 5.859, 10.767], [0.352, 0.681, 10.041], [5.976, 8.555, 7.273], [4.214, 4.76, 5.362], [7.401, 4.099, 7.472], [9.399, 7.902, 18.933], [8.6, 7.36, 11.291], [3.937, 2.139, 9.598], [0.093, 2.28, 15.61], [0.922, 5.908, 8.976], [9.562, 0.811, 11.063], [2.705, 1.173, 12.296], [0.972, 9.856, 9.3], [9.814, 5.103, 12.018], [4.566, 9.791, 5.198], [4.319, 6.324, 5.858], [1.113, 2.032, 14.383], [1.839, 5.549, 10.274], [6.903, 4.405, 21.354], [9.491, 2.652, 22.453], [4.24, 9.654, 22.445], [2.729, 4.184, 17.443], [9.493, 9.651, 22.45], [8.344, 0.905, 22.878], [5.494, 6.153, 20.87], [2.772, 6.154, 21.065], [1.657, 4.405, 21.357], [5.237, 6.079, 18.762], [3.157, 2.304, 16.788], [10.192, 2.337, 18.77], [9.49, 6.15, 22.452], [5.534, 4.407, 22.829], [6.578, 9.594, 17.071], [1.034, 4.28, 18.819], [0.284, 7.907, 22.819], [6.922, 5.09, 14.954], [5.835, 1.824, 17.014], [1.657, 7.905, 21.349], [3.746, 10.416, 15.973], [8.342, 4.405, 22.881], [4.605, 4.038, 18.25], [0.283, 4.4, 22.826], [1.655, 9.52, 17.446], [9.371, 0.701, 19.258], [1.885, 6.562, 15.089], [4.74, 1.55, 15.29], [4.193, 8.115, 18.791], [6.906, 7.9, 21.35], [2.763, 4.929, 15.645], [2.77, 2.657, 21.069], [1.409, 0.993, 19.199], [6.845, 1.483, 14.859], [6.069, 6.706, 17.044], [0.245, 2.647, 20.871], [6.204, 2.789, 18.708], [8.024, 6.151, 21.059], [6.706, 7.897, 19.201], [5.491, 2.663, 20.869], [6.907, 0.905, 21.351], [2.77, 9.655, 21.057], [10.493, 9.643, 18.713], [5.533, 0.906, 22.818], [7.737, 0.844, 16.71], [5.481, 9.711, 18.775], [8.344, 7.897, 22.878], [3.237, 6.003, 18.248], [8.019, 2.656, 21.064], [3.093, 7.908, 22.876], [6.644, 0.853, 19.282], [4.24, 2.656, 22.455], [1.362, 7.823, 19.271], [1.654, 0.904, 21.351], [0.599, 1.628, 17.032], [3.093, 0.903, 22.876], [8.978, 5.89, 17.392], [0.242, 9.656, 20.865], [5.534, 7.905, 22.822], [7.951, 7.951, 17.486], [8.953, 5.183, 15.394], [3.093, 4.408, 22.886], [4.242, 6.155, 22.455], [0.049, 6.23, 18.636], [5.493, 9.65, 20.862], [5.216, 7.872, 14.284], [3.307, 7.764, 16.091], [6.792, 4.633, 19.27], [0.249, 6.15, 20.872], [10.339, 3.812, 16.074], [0.284, 0.9, 22.825], [8.016, 9.652, 21.068], [3.649, 2.719, 14.119], [0.208, 6.153, 12.882], [8.247, 2.537, 17.843], [2.348, 8.314, 13.913], [6.361, 6.733, 15.235], [3.063, 7.958, 11.415], [2.556, 0.703, 17.591], [8.039, 7.356, 15.455], [9.072, 9.683, 17.149], [2.035, 7.678, 12.45], [9.202, 1.465, 15.31], [3.871, 8.998, 14.651], [8.746, 3.583, 13.925], [8.138, 2.224, 14.386], [1.679, 3.572, 12.341], [9.424, 3.542, 12.529], [2.662, 7.832, 17.838], [10.457, 6.112, 14.441], [3.914, 0.427, 18.674], [1.08, 6.712, 16.975]]}, "structure_after_r2SCAN": {"cell_angstrom": [10.5, 10.5, 28.0], "elements": "Si O Si O O Si Si O Si O O O O Si O Si O O O O Si O Si O O Si Si Si O O O O Si O O Si O O O Si O O O Si O Si O O O O O O O Si Si O O O O O O O Si Si Si O Si O O Si O O Hf Hf Hf Hf Hf O O O Hf Hf O Hf Hf O O O O O O Hf O O O O O O Hf Hf O Hf O O O O O O Hf O O O Hf O Hf O Hf Hf O O O O O Hf O Hf O O O O O Hf Hf O Hf Hf O O O O O O O O O Be O O Ti O Ti O O Be O Ti O Be O Be Ti O O O", "tags": "11110010100100000000010111100001010100101010001010110011000111111111001122212222211122112112121211111212111212122212112122121212122112212111212211111111111111111111", "positions_angstrom": [[7.057, 4.759, 8.961], [5.348, 2.085, 11.719], [2.485, 2.379, 13.265], [0.506, 7.654, 12.376], [0.617, 8.298, 5.606], [5.634, 7.336, 8.286], [4.813, 3.153, 10.595], [6.863, 6.361, 8.736], [9.952, 8.459, 11.434], [8.092, 10.269, 7.682], [0.619, 5.64, 5.742], [4.845, 8.027, 9.49], [3.835, 1.949, 5.116], [0.667, 4.243, 6.572], [4.625, 6.351, 7.46], [8.202, 0.136, 6.088], [4.425, 3.103, 7.357], [7.179, 9.641, 5.276], [0.771, 4.534, 8.17], [8.822, 2.155, 8.316], [4.677, 1.736, 8.195], [5.864, 3.931, 9.654], [8.435, 2.931, 6.949], [2.606, 9.683, 9.451], [4.008, 4.362, 11.328], [2.501, 4.86, 11.621], [4.466, 0.741, 12.099], [1.352, 7.004, 6.202], [7.817, 1.752, 5.965], [5.42, 7.312, 5.114], [9.778, 3.491, 6.249], [0.192, 8.671, 10.008], [3.579, 0.453, 5.758], [9.58, 2.17, 11.869], [2.006, 3.444, 6.139], [3.771, 8.927, 10.313], [9.753, 10.49, 5.607], [1.272, 7.04, 7.835], [2.181, 5.969, 12.808], [5.799, 8.831, 5.68], [4.671, 10.113, 10.984], [2.869, 7.014, 5.653], [4.87, 0.126, 13.575], [7.788, 0.97, 8.73], [6.238, 1.427, 8.519], [0.658, 9.84, 6.104], [8.107, 4.769, 10.221], [2.009, 0.063, 5.549], [10.051, 6.243, 9.562], [0.725, 9.852, 7.712], [8.166, 0.601, 10.238], [9.599, 9.939, 11.992], [3.978, 0.544, 7.336], [3.627, 3.347, 5.961], [9.127, 5.873, 10.8], [0.37, 0.701, 10.021], [5.976, 8.555, 7.273], [4.214, 4.76, 5.362], [7.401, 4.099, 7.472], [9.741, 7.896, 18.884], [8.702, 7.369, 11.342], [3.967, 2.153, 9.609], [0.351, 2.225, 15.594], [0.983, 5.897, 8.974], [9.587, 0.809, 11.051], [2.878, 1.146, 12.266], [1.008, 9.88, 9.294], [9.931, 5.112, 12.032], [4.566, 9.791, 5.198], [4.319, 6.324, 5.858], [1.348, 1.995, 14.356], [1.946, 5.507, 10.234], [7.251, 4.388, 21.302], [9.838, 2.635, 22.401], [4.588, 9.638, 22.393], [3.063, 4.187, 17.394], [9.84, 9.635, 22.398], [8.692, 0.889, 22.826], [5.842, 6.136, 20.818], [3.12, 6.137, 21.013], [2.004, 4.388, 21.305], [5.574, 6.055, 18.717], [3.45, 2.296, 16.729], [10.525, 2.331, 18.711], [9.838, 6.134, 22.4], [5.882, 4.391, 22.777], [6.875, 9.553, 17.01], [1.376, 4.262, 18.79], [0.632, 7.89, 22.767], [7.188, 5.092, 14.915], [6.126, 1.809, 16.951], [2.005, 7.889, 21.297], [4.065, 10.4, 15.928], [8.69, 4.388, 22.829], [4.942, 4.034, 18.18], [0.631, 4.384, 22.774], [1.994, 9.501, 17.411], [9.729, 0.706, 19.257], [2.161, 6.532, 15.049], [5.015, 1.545, 15.215], [4.53, 8.101, 18.731], [7.254, 7.883, 21.298], [3.106, 4.94, 15.602], [3.117, 2.64, 21.017], [1.763, 1.002, 19.148], [7.108, 1.449, 14.783], [6.392, 6.689, 17.01], [0.593, 2.63, 20.819], [6.536, 2.766, 18.64], [8.372, 6.134, 21.007], [7.046, 7.886, 19.155], [5.839, 2.646, 20.817], [7.255, 0.888, 21.299], [3.117, 9.639, 21.005], [10.818, 9.645, 18.662], [5.881, 0.89, 22.766], [8.006, 0.812, 16.656], [5.808, 9.694, 18.728], [8.691, 7.881, 22.826], [3.57, 5.989, 18.218], [8.367, 2.64, 21.012], [3.441, 7.892, 22.824], [6.99, 0.828, 19.211], [4.588, 2.64, 22.403], [1.7, 7.808, 19.226], [2.002, 0.888, 21.299], [0.884, 1.538, 16.988], [3.441, 0.886, 22.824], [9.298, 5.878, 17.379], [0.59, 9.639, 20.813], [5.882, 7.888, 22.77], [8.282, 7.933, 17.442], [9.216, 5.133, 15.402], [3.441, 4.391, 22.834], [4.59, 6.139, 22.403], [0.38, 6.221, 18.601], [5.84, 9.634, 20.81], [5.513, 7.888, 14.223], [3.62, 7.726, 16.039], [7.127, 4.609, 19.22], [0.597, 6.133, 20.82], [10.608, 3.747, 16.106], [0.631, 0.883, 22.773], [8.364, 9.635, 21.016], [3.868, 2.694, 14.055], [0.369, 6.145, 12.893], [8.556, 2.501, 17.786], [2.6, 8.274, 13.892], [6.657, 6.742, 15.192], [3.09, 7.986, 11.359], [2.888, 0.691, 17.552], [8.346, 7.335, 15.414], [9.375, 9.683, 17.134], [2.147, 7.686, 12.447], [9.471, 1.407, 15.27], [4.146, 8.971, 14.608], [9.016, 3.553, 13.962], [8.418, 2.161, 14.329], [1.815, 3.542, 12.32], [9.59, 3.544, 12.524], [2.997, 7.811, 17.789], [10.713, 6.049, 14.459], [4.26, 0.43, 18.63], [1.407, 6.689, 16.943]]}, "run_times": ["melt and quench of 2 cells with the learned potential PET-MAD, 64 runs (164 atoms): 2,217 to 6,527 s each on 4 vCPUs (AMD EPYC, Intel Xeon).", "r²SCAN relaxation, 128 runs (164 atoms): 104 to 839 s each on 16 vCPUs (AMD EPYC, Intel Xeon).", "HSE06 single point, 4 runs (164 atoms): 380 to 562 s each on 16 vCPUs (AMD EPYC)."]}